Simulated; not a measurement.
{"what": "Modifying a surface, as before an etch: added HBr, on bare rutile SnO₂(110)", "coverage": "3 HBr molecules in the cell, which is 2.3 per nm², or 1/2 for each (1×1) cell of the unreconstructed face", "series": "The coverage changes, through 1, 2, 3, 4, 6 and 9 in the cell.", "method": "Plane-wave PAW DFT in our DFT code, with a smooth cutoff centred on 570 eV, a Γ-centred 2×2 mesh, a dipole correction, and Gaussian smearing of 0.02 eV, extrapolated to zero. Slabs and gases were relaxed in r²SCAN+rVV10. RPBE, rev-vdW-DF2 and HSE06 are single points on the r²SCAN+rVV10 structures and lattice, and of those only rev-vdW-DF2 has dispersion. The cell keeps the untreated lattice, so a modified layer can be strained. Energies have no zero-point, thermal or spin–orbit terms, and none is a barrier. Each slab's energy had a search for lower electronic states, spin-polarised ones included (a lighter one in HSE06). Each gas is the lowest of a few shapes, in each functional's own lowest spin, which needn't be the measured ground state.", "starting_surface": "Sn₄₈O₉₆, over 128.8 Å². The slab was cut from the bulk crystal, with 4 trilayers, of which the lowest 2 are held. Its back is bare and relaxed. Binding on this face changes with the number of layers. On the bare slab, split water is bound about 0.1 eV (6%) more weakly than with five or six.", "search": "Basin hopping with short anneals, on the learned potentials PET-MAD-XS and PET-MAD-S (1.6), which have no spin, tried 7,061 structures, with the added atoms on the surface, in its bonds and beneath it. The lowest structures with other added elements were also tried here, first on a learned potential. The surface's own atoms could move, but none was added or lost. A structure didn't count if a molecule had come off (but for a hydride that hydrogen bonds hold), if two like added atoms had bonded, if one lay among the held atoms, or if it stood over 6 Å above the starting top. DFT calculated 16 of them and relaxed 6, with PET-MAD-S choosing the optimiser's steps. The lowest in this cell needn't be the real surface's form, nor one that it can reach.", "known_errors": "This surface's values haven't been checked against measurements. On elemental metals, r²SCAN+rVV10 overbound 14 measured adatoms by a mean 12% of their bonds (0.41 eV), and RPBE erred by 5%. Against nine measured enthalpies of reactions among main-group gases, the bare electronic energies were off by a mean 2% (0.16 eV) in r²SCAN+rVV10, 8% in RPBE, 5% in rev-vdW-DF2 and 2% in HSE06. Against four of tungsten's fluorides, which also lack spin–orbit coupling, r²SCAN+rVV10 overbound by a mean 7% (0.9 eV). Removal energies haven't been checked against measurements, and aren't etch rates. They can jump by several eV between coverages, with how well the hole heals. Of about 1,600 whose remaining atoms another calculation also reached, a fifth were over 10% lower with the rest in its lowest known form. RPBE's removal energies can be far below the others'. In one test each on Si, TiN and HfO₂, relaxing the slabs in RPBE at its own volume raised them by 1, 5 and 19% (up to 0.65 eV), which closed under a fifth of that difference. A second search, twice as hard and from another seed, ended over 0.05 eV a cell above or below the first in 3 of 78 plain overlayers, and in 33 of 76 rebuilt layers. Those 33 differed by a median 3% of the mean reaction energy (0.04 eV), and four by over 10%. On the same structures and one k-point, VASP differed from our DFT code by a mean 0.7% in both 173 reaction energies (0.01 eV) and 100 removal energies (0.03 eV).", "lowest_structure_in_r²SCAN+rVV10": "The added atoms lie on the surface, and break none of its back bonds. Still whole: 0 of the 3 HBr.", "reaction_energies_eV (negative is downhill)": [{"reaction": "HBr(g) → HBr(surface, split or whole)", "mean_from_the_starting_surface": {"r²SCAN+rVV10": -2.59, "RPBE": -1.62, "rev-vdW-DF2": -2.24, "HSE06": -2.26}, "methods_on_its_sign": "they agree", "mean_from_2_to_3_in_the_cell": {"r²SCAN+rVV10": -2.49, "RPBE": -1.55, "rev-vdW-DF2": -2.16, "HSE06": -2.14}}], "taking_off_an_atom": {"about": "The energy to take one atom of the surface into the gas, alone or with ligands from within 5 Å. PET-MAD-S ranked up to 12 unlike atoms that have enough within that reach, mostly with only their own and the nearest others, and DFT relaxed what the easiest of those left behind. That had no further search, so each value is an upper bound on its reaction's energy in this cell. A lone atom was taken from a modified site. Bonds and moves are net changes, since a like atom can drop into the hole. Only these products were tried.", "from_this_surface": [{"leaves_as": "H₂O(g)", "its_unpaired_electrons_in_r²SCAN+rVV10": 0, "energy_eV": {"r²SCAN+rVV10": 3.82, "RPBE": 2.69, "rev-vdW-DF2": 3.34, "HSE06": 3.42}, "methods_on_the_sign": "they agree", "bonds_cut": {"Sn–O": 2, "O–H": 2}, "its_ligands": "It had none of its 2 ligands, and took 2 from other atoms.", "atoms_tried": 2, "largest_move_of_the_rest_Å": 0.3}]}, "the_modified_layer": {"about": "All in r²SCAN+rVV10, as means over each group. For the surface's own atoms, two numbers are the values before and after the modification. Bonds are judged by distance. A back bond joins two of the starting surface's atoms, other than H and terminal groups, and counts as broken once it's 25% longer or another atom has gone into it. ICOHP (more negative for a stronger covalent bond, and not a bond energy) and the bond order ICOBI come from our DFT code's own, still provisional projection, and compare only between bonds of the same elements. Bader's charges are left out where their basins are in doubt. Löwdin's depend on the projection, and show only trends.", "added_atoms": [{"atoms": "3 Br, bonded to 1 Sn", "height_over_those_Å": 2.54, "Bader_charge_e": -0.54, "Löwdin_charge_e": -0.3, "Br–Sn": {"length_Å": 2.553, "ICOHP_eV": -4.63, "ICOBI": 0.69}}, {"atoms": "3 H, bonded to 1 O", "height_over_those_Å": 0.64, "Bader_charge_e": 0.62, "Löwdin_charge_e": 0.4, "H–O": {"length_Å": 0.978, "ICOHP_eV": -8.98, "ICOBI": 0.74}}], "lowest_and_highest_added_atom_over_the_starting_top_Å": [0.66, 1.18], "mean_distance_to_the_nearest_like_added_atom_Å": {"H": 6.4, "Br": 6.4}, "the_surface's_atoms": [{"atoms": "3 O, bonded to 1 H of the added atoms", "rise_Å": 0.02, "Bader_charge_e": [-1.22, -1.26], "change_of_Löwdin_charge_e": 0.1, "back_bonds_an_atom": {"before": 2.0, "kept": 2.0}, "kept_back_bonds": {"to": "Sn", "length_Å": [1.978, 2.101], "ICOHP_eV": [-6.07, -4.21], "ICOBI": [0.688, 0.448]}}, {"atoms": "3 Sn, bonded to 1 Br of the added atoms", "rise_Å": 0.21, "Bader_charge_e": [2.53, 2.46], "change_of_Löwdin_charge_e": -0.18, "back_bonds_an_atom": {"before": 5.0, "kept": 5.0}, "kept_back_bonds": {"to": "O", "length_Å": [2.035, 2.092], "ICOHP_eV": [-5.0, -4.33], "ICOBI": [0.572, 0.47]}}], "broken_back_bonds_in_the_cell": 0}, "levels_eV": {"about": "The edges are the highest filled and lowest empty levels on the mesh, from the vacuum over the top face. The whole slab's are often states of its untreated back, so the upper half's take only levels with a third or more of their weight above about the starting slab's middle, and can jump by 1 eV or more as a level crosses that share. They are a thin slab's, which may be surface states, and aren't the bulk's ionisation energy or electron affinity.", "edges": {"r²SCAN+rVV10": {"before": {"whole_slab": [-7.85, -6.41], "upper_half": [-7.85, -6.41]}, "after": {"whole_slab": [-7.76, -6.24], "upper_half": [-7.84, -5.63]}}, "HSE06": {"before": {"whole_slab": [-8.66, -6.23], "upper_half": [-8.66, -6.23]}, "after": {"whole_slab": [-8.39, -6.03], "upper_half": [-8.39, -5.39]}}}, "rise_of_the_vacuum_level_over_the_held_atoms'_potential": {"r²SCAN+rVV10": -0.09, "RPBE": -0.02, "rev-vdW-DF2": -0.11, "HSE06": -0.11}}, "other_structures": {"others_that_r²SCAN+rVV10_relaxed_to_within_0.01_to_0.2_eV_a_cell": 0, "some_with_other_sites_or_bonds (which needn't be the next lowest)": [{"r²SCAN+rVV10_energy_above_this_one_eV_a_cell": 1.29, "added_atoms": "3 Br bonded to 1 Sn; 3 H bonded to 1 O. Broken bonds of the surface's own: 1."}]}, "structure": {"about": "Relaxed in r²SCAN+rVV10, in Cartesian Å, and without its 102 deepest atoms.", "cell": [[11.709, 0.0, 0.0], [4.018, 10.997, 0.0], [0.0, 0.0, 32.0]], "added": ["Br 5.82 8.41 16.07", "Br 7.04 1.08 16.07", "Br 12.29 4.75 16.07", "H 4.45 10.37 15.55", "H 5.68 3.04 15.55", "H 10.92 6.71 15.55"], "others": ["O 4.03 10.98 14.91", "O 5.25 3.65 14.91", "O 10.49 7.32 14.91", "O 2.60 1.86 14.82", "O 7.84 5.53 14.82", "O 13.08 9.19 14.82", "Sn 1.33 0.96 13.60", "Sn 3.88 2.74 13.60", "Sn 6.57 4.63 13.60", "Sn 9.12 6.41 13.60", "Sn 11.82 8.29 13.60", "Sn 14.36 10.07 13.60", "O 2.79 4.50 13.55", "O 8.03 8.17 13.55", "O 9.25 0.84 13.55", "O 11.76 2.59 13.55", "O 5.30 6.26 13.55", "O 10.54 9.92 13.55", "Sn 12.41 4.58 13.52", "Sn 5.94 8.24 13.52", "Sn 7.16 0.91 13.52", "O 12.99 6.59 13.46", "O 6.52 10.25 13.46", "O 7.75 2.92 13.46", "O 5.08 1.05 13.46", "O 10.32 4.72 13.46", "O 3.86 8.39 13.46", "Sn 9.76 2.78 13.28", "Sn 3.29 6.45 13.28", "Sn 8.54 10.11 13.28", "O 11.69 0.02 12.30", "O 5.22 3.69 12.30", "O 10.47 7.36 12.30", "O 2.58 1.89 12.20", "O 7.82 5.55 12.20", "O 13.07 9.22 12.20", "O 12.42 4.57 11.42", "O 5.95 8.23 11.42", "O 7.17 0.90 11.42", "O 9.79 2.75 11.31", "O 3.32 6.41 11.31", "O 8.56 10.08 11.31"]}, "run_times": ["r²SCAN+rVV10 relaxation of the starting surface in our DFT code, with other functionals' single points (144 atoms): 1,096 s on 16 vCPUs (AMD EPYC).", "r²SCAN+rVV10 relaxations of a gas in our DFT code, with other functionals' single points, 2 runs (2 to 3 atoms): 320 to 800 s each on 8 vCPUs (AMD EPYC).", "relaxations with the treatment undone, on the learned potential PET-MAD-S (1.6): 28 s on 16 vCPUs (Intel Xeon 6975P-C).", "HSE06 single points in our DFT code, from r²SCAN+rVV10's states (144 atoms): 2,772 s on 32 vCPUs (AMD EPYC 9755).", "basin hopping on the learned potentials PET-MAD-XS and PET-MAD-S (1.6), 2 runs (150 atoms): 2,706 to 3,799 s each on 16 vCPUs (AMD EPYC).", "r²SCAN+rVV10 relaxations of a coverage's candidates in our DFT code, with other functionals' single points (150 atoms): 3,162 s on 16 vCPUs (Intel Xeon).", "relaxations with a learned potential, and not DFT (150 atoms): 1 s on one shared H100.", "r²SCAN+rVV10 relaxations of the surfaces that products leave behind, in our DFT code, with other functionals' single points (147 atoms): 3,585 s on 16 vCPUs (Intel Xeon).", "HSE06 single points in our DFT code, from r²SCAN+rVV10's states (147 atoms): 96 s on one H100."]}